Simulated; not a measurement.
{"formula": "HgCdSe2", "space_group": "P3m1", "property": "electric field gradients and quadrupole couplings", "method": {"name": "r²SCAN+rVV10", "program": "dft", "known_error": "These runs use's own PAW data, which differ from the ground state's."}, "notes": ["The gradients are for atoms at rest. Vzz is the tensor's principal value of largest size. A coupling is the size of eQVzz/h, for the isotope's tabulated quadrupole moment Q (Stone, IAEA, INDC(NDS)-0833, 2021). A site's number counts its element's sites in the structure's order.", "Spin–orbit coupling is left out, which can move the gradients at and beside Hg. In our tests it moved some heavy elements' by next to nothing, and Bi's in Bi₂Se₃ by over half.", "We haven't compared a gradient at Hg with measurement, so the known error doesn't cover it."], "caution": "The crystal's structure or ground state is in some doubt; see the notes after the results.", "values": {"sites": {"Hg": {"Vzz_1e21_V_per_m2": -0.4, "asymmetry": 0.0, "Vzz_axis": "along c (towards a neighbouring Se)", "isotope": "201Hg", "quadrupole_coupling_size_MHz": 3.78, "highest_NQR_line_MHz": 1.89}, "Cd": {"Vzz_1e21_V_per_m2": 0.82, "asymmetry": 0.0}, "Se1": {"Vzz_1e21_V_per_m2": 5.27, "asymmetry": 0.0}, "Se2": {"Vzz_1e21_V_per_m2": -5.13, "asymmetry": 0.0}}}, "structure": {"cell": {"a": 4.332, "c": 7.069}, "sites": [["Hg", "1a", 0, 0, 0], ["Cd", "1b", "1/3", "2/3", 0.4972], ["Se", "1a", 0, 0, 0.3769], ["Se", "1b", "1/3", "2/3", 0.8725]], "relaxed_in": "r²SCAN+rVV10", "starting_structure": "a calculated one from the Open Quantum Materials Database"}, "ground_state": {"method": "r²SCAN+rVV10", "program": "dft", "energy_above_hull_meV_per_atom": 18, "magnetic_order": "none"}, "notes_on_the_results": {"notes": ["The remaining notes are on the crystal's structure and ground state.", "In r²SCAN+rVV10, a gap as narrow as this crystal's is often half the real one, or less."]}, "run_times": {"this_property": ["r²SCAN+rVV10 single point with electric field gradients (4 atoms, 10,800 k-points): 3.4 min on 4 vCPUs (Intel Xeon).", "r²SCAN+rVV10 single point with electric field gradients on a coarser k-mesh as a check (4 atoms, 3,600 k-points): 48 s on 4 vCPUs (Intel Xeon).", "Together these used 17 vCPU-minutes."]}}